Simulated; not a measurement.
{"formula": "RbZnBe3F9", "space_group": "P-6c2", "property": "orbital make-up of the electronic states", "method": {"name": "r²SCAN, with Löwdin's projections of the states", "program": "our DFT code", "known_error": "In our tests on 61 crystals, our DFT code and VASP agreed within 0.05 eV on a centre and 1 point on a share nine times in ten, but another choice of orbitals often changes a share by 10 to 60% of itself, and typically moves a centre by 0.1 eV, or by 0.3 for an early metal's d and 0.7 for a metal's p."}, "notes": ["Our DFT code projects the states on free atoms' orbitals, made orthogonal by Löwdin's method, and our own script averages over energy, so counts and shares are approximate.", "A shell's centre is the mean energy of the middle 80% of its filled states, over all its element's atoms, and its marks are the means around their 10% and 90% points. Its count includes its share of the bonds, so a formally empty shell has one too.", "What a shell has below the lowest energy that is counted, as in the 2s bands of N, O and F, is left out, so its count can be short.", "In our tests against measurement (in arXiv:1505.05245 and arXiv:2007.11150), r²SCAN put the d states of Zn and Cd 1.6 to 3.2 eV too high.", "Energies are from the valence-band top, and states are counted down to −12 eV, or −17 for Rb 4p and Zn 3d. A shell may have gaps between its marks, so its centre is a mean and needn't be a level. Weight in a distant band can pull a mark far out, and the centre too.", "The shares of the highest filled and the lowest empty state are means over any states that are degenerate with them. Those within 0.3 eV can differ, since a flatter band nearby can outweigh that state.", "These states are calculated without spin–orbit coupling, which would split Rb 4p.", "The remaining notes are on the crystal's structure and ground state.", "The gap of a halide in r²SCAN is typically 25 to 35% too narrow, by our tests."], "caution": "Some of these results are doubtful; see the notes after them.", "values": {"filled_shells": {"Rb 4p": {"electrons_per_atom": 6.0, "centre_eV": -6.9, "lower_mark_eV": -7.0, "upper_mark_eV": -6.6}, "Zn 3d": {"electrons_per_atom": 10.0, "centre_eV": -2.03, "lower_mark_eV": -4.0, "upper_mark_eV": -0.1}, "F 2p": {"electrons_per_atom": 5.7, "centre_eV": -2.38, "lower_mark_eV": -4.6, "upper_mark_eV": -0.8}}, "shares_within_0.3_eV_of_the_valence_band_top_percent": {"F 2p": 52, "Zn 3d": 45, "the rest": 2}, "shares_within_0.3_eV_of_the_conduction_band_bottom_percent": {"F 2p": 3, "the rest": 97}, "shares_of_the_highest_filled_state_percent": {"F 2p": 55, "Zn 3d": 44, "the rest": 2}, "shares_of_the_lowest_empty_state_percent": {"F 2p": 2, "the rest": 98}}, "structure": {"cell": {"a": 6.675, "c": 9.674}, "sites": [["Rb", "2a", 0, 0, 0], ["Zn", "2c", "1/3", "2/3", 0], ["Be", "6k", 0.4561, 0.0559, 0.25], ["F", "6k", 0.4249, 0.2766, 0.25], ["F", "12l", 0.0817, 0.4213, 0.1192]], "relaxed_in": "r²SCAN", "starting_structure": "a calculated one from the Materials Project"}, "ground_state": {"method": "r²SCAN", "program": "our DFT code", "energy_above_hull_meV_per_atom": 0, "magnetic_order": "none"}, "notes_on_the_results": {"notes": ["The highest energy at which Rb 4p holds most of the states is −6.86 eV, and the next band begins 1.45 eV above that.", "The rest of the states lies in shells that aren't named, such as most elements' outer s, or in no orbital, as between the atoms. At the conduction-band bottom it is so large that the named shells are a poor description. Most metals' empty p shells aren't projected on, so their neighbours' counts and shares take in part of that weight."]}, "run_times": {"this_property": ["Our DFT code, r²SCAN single point with density of states (28 atoms, 75 k-points, 600-point k-mesh for the density of states): 41 s on 16 vCPUs (AMD EPYC)."]}}